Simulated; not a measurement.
{"formula": "Sr3PtCu", "space_group": "P2_1/m", "property": "orbital make-up of the electronic states", "method": {"name": "r²SCAN, with Löwdin's projections of the states", "program": "our DFT code", "known_error": "In our tests on 61 crystals, our DFT code and VASP agreed within 0.05 eV on a centre and 1 point on a share nine times in ten, but another choice of orbitals often changes a share by 10 to 60% of itself, and typically moves a centre by 0.1 eV, or by 0.3 for an early metal's d and 0.7 for a metal's p."}, "notes": ["Our DFT code projects the states on free atoms' orbitals, made orthogonal by Löwdin's method, and our own script averages over energy, so counts and shares are approximate.", "A shell's centre is the mean energy of the middle 80% of its filled states, over all its element's atoms, and its marks are the means around their 10% and 90% points. Its count includes its share of the bonds, so a formally empty shell has one too.", "Energies are from the Fermi level, and states are counted down to −12 eV. A shell may have gaps between its marks, so its centre is a mean and needn't be a level. Weight in a distant band can pull a mark far out, and the centre too.", "Densities of states are of both spins, and are converged to about 5%, except beside narrow peaks and in dips. Those at the Fermi level are averaged over about 0.1 eV, so beside a steep edge they take in its tail.", "The rest of the states lies in shells that aren't named, such as most elements' outer s, or in no orbital, as between the atoms. Most metals' empty p shells aren't projected on, so their neighbours' counts and shares take in part of that weight.", "The empty d shell of Sr is projected on for the shares, and not for the counts.", "The d shell of Sr is wide enough to take in part of the neighbours' states, so its weight at the Fermi level can be too high.", "These states are calculated without spin–orbit coupling, which would split Pt 5d."], "values": {"filled_shells": {"Pt 5d": {"electrons_per_atom": 9.5, "centre_eV": -3.0, "lower_mark_eV": -3.6, "upper_mark_eV": -2.2}, "Cu 3d": {"electrons_per_atom": 9.9, "centre_eV": -2.81, "lower_mark_eV": -3.5, "upper_mark_eV": -2.3}}, "states_at_the_fermi_level_per_eV_per_atom": 0.57, "mean_states_per_eV_per_atom_in_ranges_from_the_fermi_level": {"−1.5 to 0 eV": 0.38, "−0.3 to 0 eV": 0.45, "0 to 0.3 eV": 0.71, "0 to 1.5 eV": 0.85}, "shares_at_the_fermi_level_percent": {"Sr 4d": 61, "Pt 5d": 4, "Cu 3d": 2, "the rest": 33}, "states_at_the_fermi_level_per_eV_per_atom_of_its_element": {"Sr 4d": 0.58, "Pt 5d": 0.11, "Cu 3d": 0.057}}, "structure": {"cell": {"a": 7.311, "b": 4.212, "c": 10.97, "beta": 103.83}, "sites": [["Sr", "2e", 0.2215, 0.25, 0.0662], ["Sr", "2e", 0.2583, 0.25, 0.429], ["Sr", "2e", 0.7605, 0.25, 0.2455], ["Pt", "2e", 0.9302, 0.25, 0.7826], ["Cu", "2e", 0.5705, 0.25, 0.7208]], "relaxed_in": "r²SCAN", "starting_structure": "a calculated one from the Alexandria database"}, "ground_state": {"method": "r²SCAN", "program": "our DFT code", "energy_above_hull_meV_per_atom": 65, "magnetic_order": "none"}, "notes_on_the_results": {"notes": ["Within 1.5 eV of the Fermi level the density of states, per eV and atom and averaged over about 0.1 eV, is highest (1.10) at +1.45 eV. Within 1.5 eV of the Fermi level it is lowest (0.25) at −1.45 eV."]}, "run_times": {"this_property": ["Our DFT code, r²SCAN single point with density of states, 2 runs (10 atoms, 180 k-points, 1,120-point k-mesh for the density of states): 43 to 51 s each on 16 vCPUs (AMD EPYC).", "Of these, the runs added for the analysis of the shells (methods run: r²SCAN) used 11 vCPU-minutes.", "Of these, the runs added for the analysis of the Fermi level (methods run: r²SCAN) used 14 vCPU-minutes.", "A calculation may also rest on runs that weren't added for it."]}}